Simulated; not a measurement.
{"formula": "RuTe2", "space_group": "Pnnm", "property": "Bader charges", "method": {"name": "r²SCAN, with Bader's analysis of the density", "program": "our DFT code", "known_error": "In our tests on over 100 crystals, our DFT code's and VASP's mean charges of an element differed by 0.01 e in the median, and by about 0.3 e at most, in perchlorates, where our DFT code's match a calculation with all the electrons."}, "notes": ["A Bader charge is not an oxidation state: in a salt it's usually smaller, and in an alloy it also counts how the atoms share the space.", "Our own script averages the atoms' charges, and gives any maximum of the density on a bond between two like atoms of a non-metal or metalloid to those atoms.", "The values leave out spin–orbit coupling."], "caution": "The crystal's structure or ground state is in some doubt; see the notes after the results.", "values": {"mean_charges_e": {"Ru": -0.05, "Te": 0.03}, "mean_basin_volumes_Å3": {"Ru": 17.7, "Te": 25.8}}, "structure": {"cell": {"a": 5.334, "b": 6.441, "c": 4.039}, "sites": [["Ru", "2a", 0, 0, 0], ["Te", "4g", 0.2196, 0.3671, 0]], "relaxed_in": "r²SCAN", "starting_structure": "a measured one from the Crystallography Open Database"}, "ground_state": {"method": "r²SCAN", "program": "our DFT code", "energy_above_hull_meV_per_atom": 0, "magnetic_order": "none"}, "notes_on_the_results": {"notes": ["The remaining notes are on the crystal's structure and ground state.", "Without spin–orbit coupling, a narrow gap in r²SCAN of a compound of Sb, Te, Hg or Tl can be too wide as well as too narrow."]}, "run_times": {"this_property": ["Our DFT code, r²SCAN single point with Bader charges (6 atoms, 280 k-points): 21 s on 4 vCPUs (AMD EPYC)."]}}